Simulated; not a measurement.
{"material": "amorphous Si₀.₈Nd₀.₂O₁.₉ on GaN", "family": "amorphous insulators on GaN and silicon carbide", "design": {"channel": "GaN", "host": "Si", "guest": "Nd", "share": 0.2, "nitrogen": 0}, "what": "one periodic stack of amorphous Si₀.₈Nd₀.₂O₁.₉ and GaN(0001), with two interfaces", "formula": "Ga120Nd8H18N120O85Si32", "method": "Quenched from the melt with the learned potential PET-MAD, and partly relaxed in r²SCAN (our DFT code) with the channel's inner planes held. The barriers use this stack's line-up, HSE06 edges for the channel, and dielectric-dependent PBE0 edges for the vibrating glass. The channel is two mirrored halves, whose backs are capped with hydrogen and face each other across a gap.", "check_against_measurements": {"summary": "Barriers for holes were compared with 18 photoemission values from three groups, mostly of simple oxides on GaN. A change of insulator within one group's values was 0.63 eV off, against 1.03 eV for predicting no change, but among the metal oxides alone it was hardly better than predicting no change. Barriers for electrons failed the same check (1.6 eV off, no better than no change), and oxynitrides, the interface's own dipole and the other properties are unchecked.", "properties": {"barrier for holes": {"bar": "missed, with an error in a change of 0.63 eV, where 0.5 was allowed and predicting no change gives 1.03", "least_change_taken_as_resolved": "0.65 eV"}}, "failed": {"barrier for electrons": "an error in a change of 1.63 eV, against a bar of 0.50 and 1.60 for predicting no change"}}, "known_limit": "Against 12 measured cases on GaN and SiC, ten of this method's conduction edges were within about 0.8 eV, as often high as low. MgO's was about 3 eV too low, and that of an oxide of Al and Ti 1.5 eV too high. So a change in the barrier for electrons between insulators was no better than predicting none. Where our DFT code holds a lanthanide's 4f shell in the core, it uses pslibrary's PAW files with an added f projector. That projector was set by agreement with VASP, so a repeat in VASP isn't wholly independent.", "caveats": ["The learned potential treated Nd as La. DFT has Nd with its 4f shell in the core, so the edges leave out any 4f levels.", "By our own rule, a cell is partly crystallised if its cations' strongest Bragg peak is over half a perfect crystal's. Glassy ones have 0.15 to 0.4 of it, and some lie between.", "The hybrid's gaps of these glasses can miss those of real films by about 2 eV either way. Silica's is 9.9 eV against a measured 8.9 (Afanas'ev and Stesmans, 2000), and MgO's barriers on GaN are 2.3 eV for holes and 0.1 for electrons, against a measured 1.2 and 2.8 (Supardan and colleagues, 2019)."], "against_photoemission": "This very pair wasn't compared. In the check's SiO₂ on GaN, the barrier for holes is within 0.1 eV of the median of 2 series of measurements (whose values span 1.2 eV). This design may miss by another amount.", "quench_ps": 13.8, "partly_crystallised": false, "strongest_bragg_peak_of_the_cations": 0.175, "barriers_ev": {"electrons": 3.889, "holes": 0.899}, "r2scan_gap_at_one_k_point_ev": 1.686, "largest_force_left_ev_angstrom": 0.133, "structure_from_learned_potential": {"lattice_angstrom": [[9.567, 5.524, 0.0], [-9.567, 5.524, 0.0], [0.0, 0.0, 47.544]], "sites_fractional": [["Ga", 0.0039, 0.5057, 0.5873], ["Ga", 0.1774, 0.8378, 0.5928], ["Ga", 0.9939, 0.0064, 0.5922], ["Ga", 0.1697, 0.3419, 0.5918], ["Ga", 0.3386, 0.6691, 0.5894], ["Ga", 0.3329, 0.1687, 0.589], ["Ga", 0.4974, 0.4983, 0.5876], ["Ga", 0.6681, 0.8307, 0.5889], ["Ga", 0.5069, 0.0052, 0.5883], ["Ga", 0.6641, 0.3372, 0.59], ["Ga", 0.8303, 0.6743, 0.5869], ["Ga", 0.8336, 0.1766, 0.591], ["N", 0.1743, 0.6748, 0.5763], ["N", 0.3368, 0.0037, 0.5768], ["N", 0.1628, 0.1688, 0.5784], ["N", 0.3329, 0.5002, 0.5754], ["N", 0.5041, 0.835, 0.576], ["N", 0.498, 0.3337, 0.5751], ["N", 0.6617, 0.6618, 0.5743], ["N", 0.8309, 0.0062, 0.5771], ["N", 0.6711, 0.1772, 0.5757], ["N", 0.833, 0.5064, 0.5772], ["N", 0.0046, 0.8401, 0.5801], ["N", 0.0044, 0.3377, 0.5763], ["Ga", 0.1687, 0.6686, 0.5354], ["Ga", 0.3338, 0.0004, 0.5356], ["Ga", 0.1659, 0.1675, 0.5363], ["Ga", 0.3325, 0.4995, 0.535], ["Ga", 0.5005, 0.8331, 0.5352], ["Ga", 0.4999, 0.3332, 0.5348], ["Ga", 0.6653, 0.6658, 0.5339], ["Ga", 0.8332, 0.0016, 0.5359], ["Ga", 0.668, 0.1684, 0.5352], ["Ga", 0.8325, 0.4997, 0.5353], ["Ga", 0.0022, 0.8355, 0.5362], ["Ga", 0.0009, 0.333, 0.5355], ["N", 0.0, 0.5, 0.522], ["N", 0.1667, 0.8333, 0.522], ["N", 0.0, 0.0, 0.522], ["N", 0.1667, 0.3333, 0.522], ["N", 0.3333, 0.6667, 0.522], ["N", 0.3333, 0.1667, 0.522], ["N", 0.5, 0.5, 0.522], ["N", 0.6667, 0.8333, 0.522], ["N", 0.5, 0.0, 0.522], ["N", 0.6667, 0.3333, 0.522], ["N", 0.8333, 0.6667, 0.522], ["N", 0.8333, 0.1667, 0.522], ["Ga", 0.0, 0.5, 0.4809], ["Ga", 0.1667, 0.8333, 0.4809], ["Ga", 0.0, 0.0, 0.4809], ["Ga", 0.1667, 0.3333, 0.4809], ["Ga", 0.3333, 0.6667, 0.4809], ["Ga", 0.3333, 0.1667, 0.4809], ["Ga", 0.5, 0.5, 0.4809], ["Ga", 0.6667, 0.8333, 0.4809], ["Ga", 0.5, 0.0, 0.4809], ["Ga", 0.6667, 0.3333, 0.4809], ["Ga", 0.8333, 0.6667, 0.4809], ["Ga", 0.8333, 0.1667, 0.4809], ["N", 0.1667, 0.6667, 0.4674], ["N", 0.3333, 1.0, 0.4674], ["N", 0.1667, 0.1667, 0.4674], ["N", 0.3333, 0.5, 0.4674], ["N", 0.5, 0.8333, 0.4674], ["N", 0.5, 0.3333, 0.4674], ["N", 0.6667, 0.6667, 0.4674], ["N", 0.8333, 1.0, 0.4674], ["N", 0.6667, 0.1667, 0.4674], ["N", 0.8333, 0.5, 0.4674], ["N", 0.0, 0.8333, 0.4674], ["N", 1.0, 0.3333, 0.4674], ["Ga", 0.1667, 0.6667, 0.4263], ["Ga", 0.3333, 1.0, 0.4263], ["Ga", 0.1667, 0.1667, 0.4263], ["Ga", 0.3333, 0.5, 0.4263], ["Ga", 0.5, 0.8333, 0.4263], ["Ga", 0.5, 0.3333, 0.4263], ["Ga", 0.6667, 0.6667, 0.4263], ["Ga", 0.8333, 1.0, 0.4263], ["Ga", 0.6667, 0.1667, 0.4263], ["Ga", 0.8333, 0.5, 0.4263], ["Ga", 0.0, 0.8333, 0.4263], ["Ga", 1.0, 0.3333, 0.4263], ["N", 0.0, 0.5, 0.4128], ["N", 0.1667, 0.8333, 0.4128], ["N", 0.0, 0.0, 0.4128], ["N", 0.1667, 0.3333, 0.4128], ["N", 0.3333, 0.6667, 0.4128], ["N", 0.3333, 0.1667, 0.4128], ["N", 0.5, 0.5, 0.4128], ["N", 0.6667, 0.8333, 0.4128], ["N", 0.5, 0.0, 0.4128], ["N", 0.6667, 0.3333, 0.4128], ["N", 0.8333, 0.6667, 0.4128], ["N", 0.8333, 0.1667, 0.4128], ["Ga", 0.0, 0.5, 0.3716], ["Ga", 0.1667, 0.8333, 0.3716], ["Ga", 0.0, 0.0, 0.3716], ["Ga", 0.1667, 0.3333, 0.3716], ["Ga", 0.3333, 0.6667, 0.3716], ["Ga", 0.3333, 0.1667, 0.3716], ["Ga", 0.5, 0.5, 0.3716], ["Ga", 0.6667, 0.8333, 0.3716], ["Ga", 0.5, 0.0, 0.3716], ["Ga", 0.6667, 0.3333, 0.3716], ["Ga", 0.8333, 0.6667, 0.3716], ["Ga", 0.8333, 0.1667, 0.3716], ["N", 0.1667, 0.6667, 0.3582], ["N", 0.3333, 1.0, 0.3582], ["N", 0.1667, 0.1667, 0.3582], ["N", 0.3333, 0.5, 0.3582], ["N", 0.5, 0.8333, 0.3582], ["N", 0.5, 0.3333, 0.3582], ["N", 0.6667, 0.6667, 0.3582], ["N", 0.8333, 1.0, 0.3582], ["N", 0.6667, 0.1667, 0.3582], ["N", 0.8333, 0.5, 0.3582], ["N", 0.0, 0.8333, 0.3582], ["N", 1.0, 0.3333, 0.3582], ["H", 0.3333, 1.0, 0.3367], ["H", 0.1667, 0.1667, 0.3367], ["H", 0.3333, 0.5, 0.3367], ["H", 0.5, 0.8333, 0.3367], ["H", 0.6667, 0.6667, 0.3367], ["H", 0.6667, 0.1667, 0.3367], ["H", 0.8333, 0.5, 0.3367], ["H", 0.0, 0.8333, 0.3367], ["H", 1.0, 0.3333, 0.3367], ["Ga", 0.0044, 0.499, 0.9979], ["Ga", 0.1697, 0.8353, 0.0045], ["Ga", 0.0025, 0.0063, 0.0017], ["Ga", 0.1675, 0.3332, 0.0024], ["Ga", 0.3409, 0.6645, 0.9974], ["Ga", 0.3347, 0.17, 0.0037], ["Ga", 0.5015, 0.4988, 0.0011], ["Ga", 0.6729, 0.8398, 0.9979], ["Ga", 0.5094, 0.0039, 0.9978], ["Ga", 0.6674, 0.334, 0.0005], ["Ga", 0.8409, 0.6736, 0.9966], ["Ga", 0.8393, 0.1717, 0.0034], ["N", 0.1741, 0.6693, 0.0118], ["N", 0.3396, 0.0016, 0.0121], ["N", 0.1702, 0.1692, 0.016], ["N", 0.3382, 0.5026, 0.0144], ["N", 0.5018, 0.8335, 0.012], ["N", 0.5013, 0.3354, 0.0152], ["N", 0.6708, 0.6691, 0.0107], ["N", 0.8358, 0.0005, 0.015], ["N", 0.6669, 0.1692, 0.0145], ["N", 0.8382, 0.5047, 0.0112], ["N", 0.0043, 0.837, 0.0136], ["N", 0.0047, 0.3388, 0.0149], ["Ga", 0.168, 0.6653, 0.0542], ["Ga", 0.3357, 0.0006, 0.0549], ["Ga", 0.1666, 0.1671, 0.056], ["Ga", 0.3343, 0.5009, 0.0549], ["Ga", 0.5002, 0.833, 0.0535], ["Ga", 0.5008, 0.3344, 0.0556], ["Ga", 0.6677, 0.6678, 0.0535], ["Ga", 0.833, 0.9994, 0.0552], ["Ga", 0.666, 0.1668, 0.0549], ["Ga", 0.8345, 0.5011, 0.0534], ["Ga", 0.9993, 0.8335, 0.055], ["Ga", 0.0006, 0.3344, 0.0553], ["N", 0.0, 0.5, 0.0681], ["N", 0.1667, 0.8333, 0.0681], ["N", 0.0, 0.0, 0.0681], ["N", 0.1667, 0.3333, 0.0681], ["N", 0.3333, 0.6667, 0.0681], ["N", 0.3333, 0.1667, 0.0681], ["N", 0.5, 0.5, 0.0681], ["N", 0.6667, 0.8333, 0.0681], ["N", 0.5, 0.0, 0.0681], ["N", 0.6667, 0.3333, 0.0681], ["N", 0.8333, 0.6667, 0.0681], ["N", 0.8333, 0.1667, 0.0681], ["Ga", 0.0, 0.5, 0.1093], ["Ga", 0.1667, 0.8333, 0.1093], ["Ga", 0.0, 0.0, 0.1093], ["Ga", 0.1667, 0.3333, 0.1093], ["Ga", 0.3333, 0.6667, 0.1093], ["Ga", 0.3333, 0.1667, 0.1093], ["Ga", 0.5, 0.5, 0.1093], ["Ga", 0.6667, 0.8333, 0.1093], ["Ga", 0.5, 0.0, 0.1093], ["Ga", 0.6667, 0.3333, 0.1093], ["Ga", 0.8333, 0.6667, 0.1093], ["Ga", 0.8333, 0.1667, 0.1093], ["N", 0.1667, 0.6667, 0.1227], ["N", 0.3333, 1.0, 0.1227], ["N", 0.1667, 0.1667, 0.1227], ["N", 0.3333, 0.5, 0.1227], ["N", 0.5, 0.8333, 0.1227], ["N", 0.5, 0.3333, 0.1227], ["N", 0.6667, 0.6667, 0.1227], ["N", 0.8333, 1.0, 0.1227], ["N", 0.6667, 0.1667, 0.1227], ["N", 0.8333, 0.5, 0.1227], ["N", 0.0, 0.8333, 0.1227], ["N", 1.0, 0.3333, 0.1227], ["Ga", 0.1667, 0.6667, 0.1639], ["Ga", 0.3333, 1.0, 0.1639], ["Ga", 0.1667, 0.1667, 0.1639], ["Ga", 0.3333, 0.5, 0.1639], ["Ga", 0.5, 0.8333, 0.1639], ["Ga", 0.5, 0.3333, 0.1639], ["Ga", 0.6667, 0.6667, 0.1639], ["Ga", 0.8333, 1.0, 0.1639], ["Ga", 0.6667, 0.1667, 0.1639], ["Ga", 0.8333, 0.5, 0.1639], ["Ga", 0.0, 0.8333, 0.1639], ["Ga", 1.0, 0.3333, 0.1639], ["N", 0.0, 0.5, 0.1773], ["N", 0.1667, 0.8333, 0.1773], ["N", 0.0, 0.0, 0.1773], ["N", 0.1667, 0.3333, 0.1773], ["N", 0.3333, 0.6667, 0.1773], ["N", 0.3333, 0.1667, 0.1773], ["N", 0.5, 0.5, 0.1773], ["N", 0.6667, 0.8333, 0.1773], ["N", 0.5, 0.0, 0.1773], ["N", 0.6667, 0.3333, 0.1773], ["N", 0.8333, 0.6667, 0.1773], ["N", 0.8333, 0.1667, 0.1773], ["Ga", 0.0, 0.5, 0.2185], ["Ga", 0.1667, 0.8333, 0.2185], ["Ga", 0.0, 0.0, 0.2185], ["Ga", 0.1667, 0.3333, 0.2185], ["Ga", 0.3333, 0.6667, 0.2185], ["Ga", 0.3333, 0.1667, 0.2185], ["Ga", 0.5, 0.5, 0.2185], ["Ga", 0.6667, 0.8333, 0.2185], ["Ga", 0.5, 0.0, 0.2185], ["Ga", 0.6667, 0.3333, 0.2185], ["Ga", 0.8333, 0.6667, 0.2185], ["Ga", 0.8333, 0.1667, 0.2185], ["N", 0.1667, 0.6667, 0.232], ["N", 0.3333, 1.0, 0.232], ["N", 0.1667, 0.1667, 0.232], ["N", 0.3333, 0.5, 0.232], ["N", 0.5, 0.8333, 0.232], ["N", 0.5, 0.3333, 0.232], ["N", 0.6667, 0.6667, 0.232], ["N", 0.8333, 1.0, 0.232], ["N", 0.6667, 0.1667, 0.232], ["N", 0.8333, 0.5, 0.232], ["N", 0.0, 0.8333, 0.232], ["N", 1.0, 0.3333, 0.232], ["H", 0.3333, 1.0, 0.2534], ["H", 0.1667, 0.1667, 0.2534], ["H", 0.3333, 0.5, 0.2534], ["H", 0.5, 0.8333, 0.2534], ["H", 0.6667, 0.6667, 0.2534], ["H", 0.6667, 0.1667, 0.2534], ["H", 0.8333, 0.5, 0.2534], ["H", 0.0, 0.8333, 0.2534], ["H", 1.0, 0.3333, 0.2534], ["O", 0.2104, 0.9051, 0.6853], ["Si", 0.3613, 0.5208, 0.6427], ["O", 0.615, 0.3299, 0.9642], ["O", 0.4344, 0.0145, 0.7468], ["O", 0.8443, 0.3904, 0.9228], ["O", 0.0619, 0.1444, 0.7578], ["Nd", 0.5583, 0.683, 0.7137], ["O", 0.2754, 0.7472, 0.8806], ["O", 0.0618, 0.7293, 0.8221], ["O", 0.0126, 0.2469, 0.9085], ["Nd", 0.1568, 0.3764, 0.8005], ["Si", 0.1619, 0.1075, 0.74], ["O", 0.7286, 0.0608, 0.9183], ["O", 0.462, 0.1353, 0.7964], ["O", 0.8023, 0.9253, 0.7914], ["Si", 0.1891, 0.1533, 0.8487], ["Si", 0.5879, 0.9941, 0.6556], ["O", 0.8674, 0.8478, 0.6722], ["Nd", 0.6901, 0.3647, 0.8908], ["O", 0.5907, 0.7329, 0.8903], ["Si", 0.3217, 0.4718, 0.9495], ["O", 0.7024, 0.1692, 0.7317], ["O", 0.183, 0.1507, 0.9182], ["O", 0.5706, 0.0165, 0.6234], ["O", 0.2057, 0.2742, 0.8711], ["O", 0.2306, 0.8648, 0.6301], ["O", 0.1532, 0.664, 0.6681], ["O", 0.6248, 0.9972, 0.7742], ["O", 0.2143, 0.3794, 0.6311], ["O", 0.6773, 0.6383, 0.7941], ["Si", 0.9991, 0.5737, 0.8357], ["O", 0.817, 0.786, 0.8588], ["O", 0.3455, 0.1991, 0.6274], ["O", 0.6931, 0.9284, 0.6587], ["O", 0.9049, 0.6396, 0.6533], ["O", 0.1395, 0.1889, 0.8199], ["O", 0.128, 0.5367, 0.8437], ["Si", 0.0662, 0.7737, 0.7897], ["O", 0.6813, 0.551, 0.885], ["Si", 0.168, 0.0742, 0.9474], ["Si", 0.4805, 0.3112, 0.9481], ["O", 0.8984, 0.4091, 0.6704], ["O", 0.8759, 0.4517, 0.8187], ["O", 0.6864, 0.1507, 0.6704], ["Nd", 0.474, 0.8284, 0.9052], ["O", 0.9504, 0.8564, 0.9084], ["Si", 0.6592, 0.6674, 0.8701], ["O", 0.7278, 0.7608, 0.7456], ["O", 0.6924, 0.5898, 0.6891], ["O", 0.1485, 0.4805, 0.7521], ["Si", 0.4895, 0.3306, 0.6408], ["Si", 0.1727, 0.2795, 0.904], ["O", 0.3863, 0.658, 0.6259], ["Si", 0.6659, 0.105, 0.8515], ["Si", 0.8598, 0.1386, 0.8962], ["Si", 0.767, 0.0508, 0.7925], ["O", 0.8277, 0.1758, 0.9659], ["O", 0.3451, 0.1701, 0.8442], ["Si", 0.9975, 0.5121, 0.9298], ["O", 0.3679, 0.6301, 0.9591], ["Nd", 0.6648, 0.3544, 0.7039], ["O", 0.2193, 0.9078, 0.7832], ["O", 0.6948, 0.8906, 0.9608], ["Si", 0.2616, 0.8315, 0.6614], ["Si", 0.9345, 0.9112, 0.8774], ["O", 0.88, 0.2079, 0.7813], ["Si", 0.8561, 0.246, 0.6608], ["Si", 0.1154, 0.8241, 0.713], ["Si", 0.4824, 0.2238, 0.8254], ["Si", 0.8486, 0.6952, 0.6797], ["Si", 0.9987, 0.5611, 0.6544], ["O", 0.6327, 0.35, 0.6278], ["O", 0.0847, 0.9979, 0.8614], ["O", 0.9812, 0.5952, 0.8693], ["O", 0.8012, 0.2067, 0.8725], ["O", 0.0391, 0.6302, 0.7739], ["O", 0.4601, 0.449, 0.9596], ["O", 0.039, 0.058, 0.9652], ["O", 0.3294, 0.173, 0.9628], ["O", 0.4295, 0.8941, 0.6681], ["O", 0.5449, 0.0105, 0.9593], ["Nd", 0.9628, 0.2474, 0.7311], ["O", 0.9199, 0.4501, 0.7337], ["O", 0.9673, 0.0256, 0.6317], ["O", 0.8658, 0.2231, 0.628], ["O", 0.5513, 0.9813, 0.8692], ["O", 0.1764, 0.1886, 0.7105], ["O", 0.2945, 0.4303, 0.9164], ["O", 0.465, 0.307, 0.6737], ["O", 0.8741, 0.7285, 0.9599], ["O", 0.9546, 0.7163, 0.7048], ["O", 0.744, 0.79, 0.6209], ["O", 0.9578, 0.2104, 0.6793], ["Si", 0.0728, 0.5714, 0.7451], ["O", 0.3911, 0.487, 0.7986], ["Si", 0.7853, 0.7824, 0.7773], ["O", 0.1069, 0.5141, 0.9057], ["Si", 0.7036, 0.0376, 0.9523], ["O", 0.0284, 0.5255, 0.6242], ["O", 0.4831, 0.2897, 0.9159], ["O", 0.9406, 0.7995, 0.7809], ["O", 0.0494, 0.5129, 0.9614], ["O", 0.1447, 0.9155, 0.9461], ["Si", 0.9873, 0.7869, 0.9347], ["Nd", 0.7518, 0.3615, 0.7774], ["Nd", 0.1674, 0.1894, 0.6649], ["O", 0.5561, 0.3868, 0.8155], ["O", 0.6344, 0.3983, 0.7455], ["O", 0.1123, 0.9433, 0.732], ["O", 0.8765, 0.0192, 0.8808], ["O", 0.5566, 0.5995, 0.8428], ["O", 0.4817, 0.476, 0.6286], ["O", 0.5624, 0.8856, 0.7225], ["Si", 0.8169, 0.9043, 0.6457], ["O", 0.1892, 0.3486, 0.9648], ["O", 0.0163, 0.6671, 0.9243], ["Si", 0.5402, 0.5306, 0.8123], ["O", 0.3793, 0.5311, 0.6757], ["Si", 0.1348, 0.6049, 0.8772], ["Si", 0.5824, 0.0128, 0.7421], ["Si", 0.3524, 0.0487, 0.7709], ["O", 0.7285, 0.0698, 0.8244], ["O", 0.6057, 0.213, 0.8427], ["O", 0.3057, 0.1539, 0.7575], ["O", 0.1621, 0.7194, 0.7274]]}, "structure_after_r2scan": {"lattice_angstrom": [[9.567, 5.524, 0.0], [-9.567, 5.524, 0.0], [0.0, 0.0, 47.544]], "sites_fractional": [["Ga", 0.0015, 0.5023, 0.5871], ["Ga", 0.1776, 0.8341, 0.5931], ["Ga", 0.9961, 0.0037, 0.5924], ["Ga", 0.1683, 0.3401, 0.5924], ["Ga", 0.3383, 0.6656, 0.5896], ["Ga", 0.3326, 0.1665, 0.5896], ["Ga", 0.4964, 0.4955, 0.5878], ["Ga", 0.667, 0.8283, 0.5895], ["Ga", 0.5094, 0.0007, 0.5895], ["Ga", 0.6641, 0.3356, 0.5901], ["Ga", 0.8282, 0.6758, 0.5893], ["Ga", 0.8338, 0.1721, 0.592], ["N", 0.1732, 0.671, 0.5764], ["N", 0.3391, 0.0017, 0.5777], ["N", 0.1632, 0.1677, 0.5786], ["N", 0.3316, 0.4966, 0.5755], ["N", 0.5027, 0.831, 0.5756], ["N", 0.4973, 0.3313, 0.5752], ["N", 0.6599, 0.6599, 0.5744], ["N", 0.8314, 0.0021, 0.5776], ["N", 0.6714, 0.1743, 0.5765], ["N", 0.8319, 0.5071, 0.5777], ["N", 0.0057, 0.8378, 0.58], ["N", 0.0023, 0.3334, 0.5762], ["Ga", 0.1687, 0.6683, 0.5356], ["Ga", 0.3344, 0.0002, 0.5362], ["Ga", 0.1658, 0.1675, 0.5366], ["Ga", 0.3324, 0.4991, 0.5352], ["Ga", 0.5003, 0.8327, 0.5352], ["Ga", 0.4998, 0.333, 0.5349], ["Ga", 0.6653, 0.6657, 0.5343], ["Ga", 0.8331, 0.0011, 0.5363], ["Ga", 0.6681, 0.168, 0.5358], ["Ga", 0.8323, 0.5006, 0.5358], ["Ga", 0.0019, 0.8347, 0.5367], ["Ga", 0.0007, 0.3322, 0.5357], ["N", 0.0, 0.5, 0.522], ["N", 0.1667, 0.8333, 0.522], ["N", 0.0, 0.0, 0.522], ["N", 0.1667, 0.3333, 0.522], ["N", 0.3333, 0.6667, 0.522], ["N", 0.3333, 0.1667, 0.522], ["N", 0.5, 0.5, 0.522], ["N", 0.6667, 0.8333, 0.522], ["N", 0.5, 0.0, 0.522], ["N", 0.6667, 0.3333, 0.522], ["N", 0.8333, 0.6667, 0.522], ["N", 0.8333, 0.1667, 0.522], ["Ga", 0.0, 0.5, 0.4809], ["Ga", 0.1667, 0.8333, 0.4809], ["Ga", 0.0, 0.0, 0.4809], ["Ga", 0.1667, 0.3333, 0.4809], ["Ga", 0.3333, 0.6667, 0.4809], ["Ga", 0.3333, 0.1667, 0.4809], ["Ga", 0.5, 0.5, 0.4809], ["Ga", 0.6667, 0.8333, 0.4809], ["Ga", 0.5, 0.0, 0.4809], ["Ga", 0.6667, 0.3333, 0.4809], ["Ga", 0.8333, 0.6667, 0.4809], ["Ga", 0.8333, 0.1667, 0.4809], ["N", 0.1667, 0.6667, 0.4674], ["N", 0.3333, 1.0, 0.4674], ["N", 0.1667, 0.1667, 0.4674], ["N", 0.3333, 0.5, 0.4674], ["N", 0.5, 0.8333, 0.4674], ["N", 0.5, 0.3333, 0.4674], ["N", 0.6667, 0.6667, 0.4674], ["N", 0.8333, 1.0, 0.4674], ["N", 0.6667, 0.1667, 0.4674], ["N", 0.8333, 0.5, 0.4674], ["N", 0.0, 0.8333, 0.4674], ["N", 1.0, 0.3333, 0.4674], ["Ga", 0.1667, 0.6667, 0.4263], ["Ga", 0.3333, 1.0, 0.4263], ["Ga", 0.1667, 0.1667, 0.4263], ["Ga", 0.3333, 0.5, 0.4263], ["Ga", 0.5, 0.8333, 0.4263], ["Ga", 0.5, 0.3333, 0.4263], ["Ga", 0.6667, 0.6667, 0.4263], ["Ga", 0.8333, 1.0, 0.4263], ["Ga", 0.6667, 0.1667, 0.4263], ["Ga", 0.8333, 0.5, 0.4263], ["Ga", 0.0, 0.8333, 0.4263], ["Ga", 1.0, 0.3333, 0.4263], ["N", 0.0, 0.5, 0.4128], ["N", 0.1667, 0.8333, 0.4128], ["N", 0.0, 0.0, 0.4128], ["N", 0.1667, 0.3333, 0.4128], ["N", 0.3333, 0.6667, 0.4128], ["N", 0.3333, 0.1667, 0.4128], ["N", 0.5, 0.5, 0.4128], ["N", 0.6667, 0.8333, 0.4128], ["N", 0.5, 0.0, 0.4128], ["N", 0.6667, 0.3333, 0.4128], ["N", 0.8333, 0.6667, 0.4128], ["N", 0.8333, 0.1667, 0.4128], ["Ga", 0.0, 0.5, 0.3716], ["Ga", 0.1667, 0.8333, 0.3716], ["Ga", 0.0, 0.0, 0.3716], ["Ga", 0.1667, 0.3333, 0.3716], ["Ga", 0.3333, 0.6667, 0.3716], ["Ga", 0.3333, 0.1667, 0.3716], ["Ga", 0.5, 0.5, 0.3716], ["Ga", 0.6667, 0.8333, 0.3716], ["Ga", 0.5, 0.0, 0.3716], ["Ga", 0.6667, 0.3333, 0.3716], ["Ga", 0.8333, 0.6667, 0.3716], ["Ga", 0.8333, 0.1667, 0.3716], ["N", 0.1667, 0.6667, 0.3582], ["N", 0.3333, 1.0, 0.3582], ["N", 0.1667, 0.1667, 0.3582], ["N", 0.3333, 0.5, 0.3582], ["N", 0.5, 0.8333, 0.3582], ["N", 0.5, 0.3333, 0.3582], ["N", 0.6667, 0.6667, 0.3582], ["N", 0.8333, 1.0, 0.3582], ["N", 0.6667, 0.1667, 0.3582], ["N", 0.8333, 0.5, 0.3582], ["N", 0.0, 0.8333, 0.3582], ["N", 1.0, 0.3333, 0.3582], ["H", 0.3333, 1.0, 0.3367], ["H", 0.1667, 0.1667, 0.3367], ["H", 0.3333, 0.5, 0.3367], ["H", 0.5, 0.8333, 0.3367], ["H", 0.6667, 0.6667, 0.3367], ["H", 0.6667, 0.1667, 0.3367], ["H", 0.8333, 0.5, 0.3367], ["H", 0.0, 0.8333, 0.3367], ["H", 1.0, 0.3333, 0.3367], ["Ga", 0.9976, 0.4951, 0.9976], ["Ga", 0.1652, 0.8322, 0.0039], ["Ga", 0.9983, 0.003, 0.0016], ["Ga", 0.1626, 0.3299, 0.0024], ["Ga", 0.3366, 0.6613, 0.9968], ["Ga", 0.3302, 0.1668, 0.0028], ["Ga", 0.4958, 0.4947, 0.0001], ["Ga", 0.6682, 0.8358, 0.998], ["Ga", 0.5039, 0.9997, 0.9977], ["Ga", 0.6612, 0.3306, 0.0002], ["Ga", 0.8361, 0.6705, 0.9965], ["Ga", 0.8336, 0.1676, 0.0018], ["N", 0.169, 0.6654, 0.0113], ["N", 0.3351, 0.999, 0.0121], ["N", 0.1667, 0.1664, 0.0158], ["N", 0.3342, 0.4999, 0.0141], ["N", 0.4969, 0.8297, 0.0122], ["N", 0.4955, 0.3325, 0.0151], ["N", 0.6656, 0.6649, 0.0107], ["N", 0.8319, 0.9982, 0.0147], ["N", 0.6628, 0.1665, 0.0141], ["N", 0.8324, 0.5014, 0.0113], ["N", 0.0003, 0.8339, 0.0136], ["N", 0.9986, 0.3345, 0.0144], ["Ga", 0.1675, 0.6649, 0.0539], ["Ga", 0.3353, 0.0005, 0.0546], ["Ga", 0.1665, 0.167, 0.0557], ["Ga", 0.3341, 0.5006, 0.0546], ["Ga", 0.4995, 0.8325, 0.0534], ["Ga", 0.4999, 0.3341, 0.0553], ["Ga", 0.6667, 0.6669, 0.0532], ["Ga", 0.8326, 0.9995, 0.0549], ["Ga", 0.6658, 0.1666, 0.0545], ["Ga", 0.8335, 0.5006, 0.0532], ["Ga", 0.9988, 0.8332, 0.0549], ["Ga", 0.9994, 0.3335, 0.0549], ["N", 0.0, 0.5, 0.0681], ["N", 0.1667, 0.8333, 0.0681], ["N", 0.0, 0.0, 0.0681], ["N", 0.1667, 0.3333, 0.0681], ["N", 0.3333, 0.6667, 0.0681], ["N", 0.3333, 0.1667, 0.0681], ["N", 0.5, 0.5, 0.0681], ["N", 0.6667, 0.8333, 0.0681], ["N", 0.5, 0.0, 0.0681], ["N", 0.6667, 0.3333, 0.0681], ["N", 0.8333, 0.6667, 0.0681], ["N", 0.8333, 0.1667, 0.0681], ["Ga", 0.0, 0.5, 0.1093], ["Ga", 0.1667, 0.8333, 0.1093], ["Ga", 0.0, 0.0, 0.1093], ["Ga", 0.1667, 0.3333, 0.1093], ["Ga", 0.3333, 0.6667, 0.1093], ["Ga", 0.3333, 0.1667, 0.1093], ["Ga", 0.5, 0.5, 0.1093], ["Ga", 0.6667, 0.8333, 0.1093], ["Ga", 0.5, 0.0, 0.1093], ["Ga", 0.6667, 0.3333, 0.1093], ["Ga", 0.8333, 0.6667, 0.1093], ["Ga", 0.8333, 0.1667, 0.1093], ["N", 0.1667, 0.6667, 0.1227], ["N", 0.3333, 1.0, 0.1227], ["N", 0.1667, 0.1667, 0.1227], ["N", 0.3333, 0.5, 0.1227], ["N", 0.5, 0.8333, 0.1227], ["N", 0.5, 0.3333, 0.1227], ["N", 0.6667, 0.6667, 0.1227], ["N", 0.8333, 1.0, 0.1227], ["N", 0.6667, 0.1667, 0.1227], ["N", 0.8333, 0.5, 0.1227], ["N", 0.0, 0.8333, 0.1227], ["N", 1.0, 0.3333, 0.1227], ["Ga", 0.1667, 0.6667, 0.1639], ["Ga", 0.3333, 1.0, 0.1639], ["Ga", 0.1667, 0.1667, 0.1639], ["Ga", 0.3333, 0.5, 0.1639], ["Ga", 0.5, 0.8333, 0.1639], ["Ga", 0.5, 0.3333, 0.1639], ["Ga", 0.6667, 0.6667, 0.1639], ["Ga", 0.8333, 1.0, 0.1639], ["Ga", 0.6667, 0.1667, 0.1639], ["Ga", 0.8333, 0.5, 0.1639], ["Ga", 0.0, 0.8333, 0.1639], ["Ga", 1.0, 0.3333, 0.1639], ["N", 0.0, 0.5, 0.1773], ["N", 0.1667, 0.8333, 0.1773], ["N", 0.0, 0.0, 0.1773], ["N", 0.1667, 0.3333, 0.1773], ["N", 0.3333, 0.6667, 0.1773], ["N", 0.3333, 0.1667, 0.1773], ["N", 0.5, 0.5, 0.1773], ["N", 0.6667, 0.8333, 0.1773], ["N", 0.5, 0.0, 0.1773], ["N", 0.6667, 0.3333, 0.1773], ["N", 0.8333, 0.6667, 0.1773], ["N", 0.8333, 0.1667, 0.1773], ["Ga", 0.0, 0.5, 0.2185], ["Ga", 0.1667, 0.8333, 0.2185], ["Ga", 0.0, 0.0, 0.2185], ["Ga", 0.1667, 0.3333, 0.2185], ["Ga", 0.3333, 0.6667, 0.2185], ["Ga", 0.3333, 0.1667, 0.2185], ["Ga", 0.5, 0.5, 0.2185], ["Ga", 0.6667, 0.8333, 0.2185], ["Ga", 0.5, 0.0, 0.2185], ["Ga", 0.6667, 0.3333, 0.2185], ["Ga", 0.8333, 0.6667, 0.2185], ["Ga", 0.8333, 0.1667, 0.2185], ["N", 0.1667, 0.6667, 0.232], ["N", 0.3333, 1.0, 0.232], ["N", 0.1667, 0.1667, 0.232], ["N", 0.3333, 0.5, 0.232], ["N", 0.5, 0.8333, 0.232], ["N", 0.5, 0.3333, 0.232], ["N", 0.6667, 0.6667, 0.232], ["N", 0.8333, 1.0, 0.232], ["N", 0.6667, 0.1667, 0.232], ["N", 0.8333, 0.5, 0.232], ["N", 0.0, 0.8333, 0.232], ["N", 1.0, 0.3333, 0.232], ["H", 0.3333, 1.0, 0.2534], ["H", 0.1667, 0.1667, 0.2534], ["H", 0.3333, 0.5, 0.2534], ["H", 0.5, 0.8333, 0.2534], ["H", 0.6667, 0.6667, 0.2534], ["H", 0.6667, 0.1667, 0.2534], ["H", 0.8333, 0.5, 0.2534], ["H", 0.0, 0.8333, 0.2534], ["H", 1.0, 0.3333, 0.2534], ["O", 0.2169, 0.8725, 0.6869], ["Si", 0.3646, 0.5178, 0.6429], ["O", 0.6004, 0.3207, 0.9646], ["O", 0.4052, 0.9833, 0.7477], ["O", 0.8115, 0.3811, 0.9222], ["O", 0.0144, 0.0813, 0.7469], ["Nd", 0.5726, 0.6902, 0.7093], ["O", 0.2382, 0.7249, 0.8801], ["O", 0.0215, 0.7064, 0.8232], ["O", 0.9869, 0.2264, 0.9082], ["Nd", 0.1465, 0.391, 0.8054], ["Si", 0.1419, 0.0637, 0.7366], ["O", 0.7041, 0.0377, 0.9172], ["O", 0.4438, 0.1106, 0.7964], ["O", 0.7822, 0.9086, 0.7942], ["Si", 0.1597, 0.1443, 0.8466], ["Si", 0.5954, 0.9735, 0.6553], ["O", 0.8801, 0.8319, 0.672], ["Nd", 0.6771, 0.3794, 0.8881], ["O", 0.552, 0.7149, 0.8855], ["Si", 0.3067, 0.4624, 0.9486], ["O", 0.674, 0.1516, 0.733], ["O", 0.1696, 0.1433, 0.9176], ["O", 0.5931, 0.9929, 0.622], ["O", 0.1808, 0.2627, 0.8703], ["O", 0.2314, 0.8485, 0.6303], ["O", 0.157, 0.6391, 0.6664], ["O", 0.6012, 0.968, 0.7732], ["O", 0.2166, 0.3778, 0.6317], ["O", 0.655, 0.6303, 0.798], ["Si", 0.959, 0.5485, 0.8346], ["O", 0.7956, 0.766, 0.8605], ["O", 0.3419, 0.1946, 0.628], ["O", 0.6981, 0.9036, 0.6604], ["O", 0.9086, 0.6224, 0.6514], ["O", 0.1042, 0.1839, 0.8192], ["O", 0.0927, 0.5166, 0.843], ["Si", 0.0406, 0.7537, 0.7905], ["O", 0.6792, 0.5707, 0.8985], ["Si", 0.1576, 0.0655, 0.9465], ["Si", 0.4712, 0.3046, 0.947], ["O", 0.8972, 0.3919, 0.6706], ["O", 0.84, 0.4273, 0.817], ["O", 0.6893, 0.1296, 0.6702], ["Nd", 0.4449, 0.8165, 0.9019], ["O", 0.9386, 0.8568, 0.9082], ["Si", 0.6441, 0.6498, 0.8745], ["O", 0.7015, 0.7428, 0.7476], ["O", 0.6963, 0.5767, 0.6877], ["O", 0.1113, 0.4395, 0.757], ["Si", 0.4889, 0.3246, 0.6413], ["Si", 0.1496, 0.2662, 0.9033], ["O", 0.3932, 0.655, 0.6255], ["Si", 0.6373, 0.0965, 0.8515], ["Si", 0.8341, 0.122, 0.8949], ["Si", 0.7389, 0.0278, 0.7932], ["O", 0.8118, 0.1612, 0.9645], ["O", 0.3145, 0.1601, 0.8407], ["Si", 0.9672, 0.4977, 0.929], ["O", 0.3524, 0.6209, 0.9584], ["Nd", 0.658, 0.3434, 0.7046], ["O", 0.198, 0.8842, 0.7869], ["O", 0.6821, 0.8784, 0.9609], ["Si", 0.2643, 0.8084, 0.6609], ["Si", 0.9143, 0.9007, 0.8767], ["O", 0.8516, 0.1823, 0.7812], ["Si", 0.8595, 0.2298, 0.6619], ["Si", 0.1153, 0.7872, 0.7133], ["Si", 0.4553, 0.2061, 0.8238], ["Si", 0.854, 0.6755, 0.6786], ["Si", 0.9993, 0.5406, 0.6537], ["O", 0.6287, 0.3376, 0.6277], ["O", 0.0609, 0.988, 0.8595], ["O", 0.9381, 0.5621, 0.8687], ["O", 0.7741, 0.1936, 0.8724], ["O", 0.0281, 0.6149, 0.7755], ["O", 0.4462, 0.4401, 0.9587], ["O", 0.0318, 0.0507, 0.9651], ["O", 0.3194, 0.1654, 0.9618], ["O", 0.4343, 0.8746, 0.6655], ["O", 0.5293, 0.9971, 0.9592], ["Nd", 0.9292, 0.2182, 0.7345], ["O", 0.8923, 0.4244, 0.7364], ["O", 0.9756, 0.0153, 0.6326], ["O", 0.8761, 0.2053, 0.6293], ["O", 0.5198, 0.9725, 0.8687], ["O", 0.1967, 0.1432, 0.707], ["O", 0.2711, 0.4182, 0.9158], ["O", 0.4695, 0.3036, 0.6741], ["O", 0.8663, 0.724, 0.96], ["O", 0.9556, 0.6832, 0.7033], ["O", 0.7566, 0.7805, 0.6202], ["O", 0.9591, 0.1964, 0.6817], ["Si", 0.0474, 0.5392, 0.7479], ["O", 0.3754, 0.4863, 0.8081], ["Si", 0.7619, 0.7659, 0.7791], ["O", 0.0715, 0.4902, 0.9047], ["Si", 0.6862, 0.0218, 0.9513], ["O", 0.0243, 0.499, 0.6237], ["O", 0.475, 0.2814, 0.9148], ["O", 0.9162, 0.7784, 0.7804], ["O", 0.0223, 0.5, 0.9604], ["O", 0.1329, 0.9062, 0.9449], ["Si", 0.9725, 0.7797, 0.9336], ["Nd", 0.7091, 0.318, 0.7767], ["Nd", 0.1646, 0.1853, 0.6649], ["O", 0.5304, 0.3621, 0.8101], ["O", 0.6086, 0.3769, 0.7452], ["O", 0.107, 0.8999, 0.7331], ["O", 0.8508, 0.0049, 0.8786], ["O", 0.5628, 0.5352, 0.8492], ["O", 0.4831, 0.4709, 0.6288], ["O", 0.547, 0.8754, 0.7199], ["Si", 0.8276, 0.8895, 0.6462], ["O", 0.1765, 0.3416, 0.9649], ["O", 0.9969, 0.657, 0.9227], ["Si", 0.5268, 0.5105, 0.8158], ["O", 0.3862, 0.5322, 0.6757], ["Si", 0.0983, 0.5825, 0.8767], ["Si", 0.5563, 0.9901, 0.7418], ["Si", 0.325, 0.0203, 0.772], ["O", 0.6913, 0.0566, 0.8238], ["O", 0.577, 0.206, 0.844], ["O", 0.269, 0.12, 0.7599], ["O", 0.1504, 0.6744, 0.728]]}, "definitions": "The barrier for holes is the channel's valence edge less the insulator's, and that for electrons is the insulator's conduction edge less the channel's. By our own rule, the glass's valence edge passes over one filled level for every 20 anions, which in oxides usually puts it 0.2 to 0.7 eV under the highest, and with nitrogen can put it further. Its conduction edge passes over up to as many empty levels that are spread over fewer than ten atoms.", "run_times": ["r²SCAN and HSE06 on the channel's crystal in our DFT code (4 atoms): 11 s on 16 vCPUs (Intel Xeon).", "melt, quench and vibrations of the glass with PET-MAD, 6 runs (116 atoms): 2,160 to 2,812 s each on 4 vCPUs (AMD EPYC).", "r²SCAN relaxation of the glass in our DFT code, 6 runs (116 atoms): 204 to 504 s each on 16 vCPUs (AMD EPYC, Intel Xeon).", "levels of the glass in our DFT code, once with HSE06 and twice with dielectric-dependent PBE0, 6 runs (116 atoms): 212 to 333 s each on 16 vCPUs (AMD EPYC).", "melt and quench of the insulator on the channel with PET-MAD, 10 runs (293 atoms): 1,162 to 1,836 s each on 16 vCPUs (AMD EPYC).", "r²SCAN relaxation of the stack in our DFT code, 10 runs (383 atoms): 676 to 1,951 s each on 16 vCPUs (Intel Xeon)."]}